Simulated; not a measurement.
{"formula": "HoPS", "space_group": "Pnma", "property": "infrared spectrum", "method": {"name": "r²SCAN, from the harmonic vibrations at Γ and the Born charges", "program": "our DFT code", "known_error": "In our tests of r²SCAN on 200 measured infrared and Raman lines of 41 crystals, half of the frequencies were within 1.6% and nine in ten within 7%, soft ones worst, but no intensity was compared with a measurement; none of those tests used our PAW files with 4f in the core."}, "notes": ["By symmetry, the optical modes are 11Ag + 7B1g + 11B2g + 7B3g, seen in Raman spectra alone; 10B1u + 6B2u + 10B3u, seen in infrared spectra alone; and 7Au, seen in neither.", "Only a few kinds of bond are examined in naming a mode's motion, so it may also stretch others.", "The lines are at their harmonic, transverse frequencies. Stability away from Γ wasn't calculated. Intensities are areas, averaged over directions and for a mole of the formula as it's written. A relative one has the largest as 100, and is null where symmetry forbids the line. Brackets give the direction of the field that is absorbed. Only the main shares of the kinetic energy are given.", "The remaining notes are on the crystal's structure and ground state.", "Ho is calculated as trivalent, with its 4f electrons held in the core, so their moment and levels are left out. Its PAW file is pslibrary's, regenerated with an added f projector that was set by agreement with VASP."], "caution": "Some of these results are doubtful; see the notes after them.", "structure": {"cell": {"a": 5.332, "b": 5.298, "c": 16.621}, "sites": [["Ho", "4c", 0.0126, 0.25, 0.1465], ["Ho", "4c", 0.4853, 0.25, 0.8619], ["P", "8d", 0.2066, 0.5372, 0.9973], ["S", "4c", 0.0091, 0.25, 0.3158], ["S", "4c", 0.4866, 0.25, 0.689]], "relaxed_in": "r²SCAN", "starting_structure": "a calculated one from the Materials Project"}, "values": {"infrared_active_lines": 26, "strongest_line_cm-1": 238, "its_intensity_km_per_mol": 287, "total_intensity_km_per_mol": 968, "highest_polar_longitudinal_frequency_cm-1": 395, "lines": [{"frequency_cm-1": 44, "symmetry": "B1g", "relative_intensity": null, "raman_active": true, "kinetic_energy": "Ho 84%, S 15%"}, {"frequency_cm-1": 45, "symmetry": "Ag", "relative_intensity": null, "raman_active": true, "kinetic_energy": "Ho 84%, S 15%"}, {"frequency_cm-1": 57, "symmetry": "B1u (∥ c)", "relative_intensity": 0, "raman_active": false, "kinetic_energy": "Ho 75%, P 19%"}, {"frequency_cm-1": 58, "symmetry": "Au", "relative_intensity": null, "raman_active": false, "kinetic_energy": "Ho 74%, P 20%"}, {"frequency_cm-1": 73, "symmetry": "B2g", "relative_intensity": null, "raman_active": true, "kinetic_energy": "Ho 94%"}, {"frequency_cm-1": 74, "symmetry": "B3g", "relative_intensity": null, "raman_active": true, "kinetic_energy": "Ho 93%"}, {"frequency_cm-1": 86, "symmetry": "B2g", "relative_intensity": null, "raman_active": true, "kinetic_energy": "Ho 95%"}, {"frequency_cm-1": 87, "symmetry": "B3u (∥ a)", "relative_intensity": 0, "raman_active": false, "kinetic_energy": "Ho 93%"}, {"frequency_cm-1": 89, "symmetry": "Ag", "relative_intensity": null, "raman_active": true, "kinetic_energy": "Ho 97%"}, {"frequency_cm-1": 89, "symmetry": "B1u (∥ c)", "relative_intensity": 0, "raman_active": false, "kinetic_energy": "Ho 95%"}, {"frequency_cm-1": 92, "symmetry": "B3u (∥ a)", "relative_intensity": 0, "raman_active": false, "kinetic_energy": "Ho 83%, P 16%"}, {"frequency_cm-1": 98, "symmetry": "B2g", "relative_intensity": null, "raman_active": true, "kinetic_energy": "Ho 88%"}, {"frequency_cm-1": 102, "symmetry": "Au", "relative_intensity": null, "raman_active": false, "kinetic_energy": "P 71%, Ho 28%"}, {"frequency_cm-1": 103, "symmetry": "B2u (∥ b)", "relative_intensity": 18, "raman_active": false, "kinetic_energy": "P 81%, Ho 19%"}, {"frequency_cm-1": 110, "symmetry": "Ag", "relative_intensity": null, "raman_active": true, "kinetic_energy": "Ho 94%"}, {"frequency_cm-1": 110, "symmetry": "Au", "relative_intensity": null, "raman_active": false, "kinetic_energy": "Ho 77%, P 17%"}, {"frequency_cm-1": 114, "symmetry": "B2g", "relative_intensity": null, "raman_active": true, "kinetic_energy": "Ho 97%"}, {"frequency_cm-1": 115, "symmetry": "B2u (∥ b)", "relative_intensity": 2, "raman_active": false, "kinetic_energy": "Ho 86%"}, {"frequency_cm-1": 115, "symmetry": "B3u (∥ a)", "relative_intensity": 0, "raman_active": false, "kinetic_energy": "Ho 75%, P 21%"}, {"frequency_cm-1": 116, "symmetry": "B1u (∥ c)", "relative_intensity": 0, "raman_active": false, "kinetic_energy": "Ho 72%, P 26%"}, {"frequency_cm-1": 117, "symmetry": "B3g", "relative_intensity": null, "raman_active": true, "kinetic_energy": "Ho 93%"}, {"frequency_cm-1": 120, "symmetry": "B1g", "relative_intensity": null, "raman_active": true, "kinetic_energy": "Ho 97%"}, {"frequency_cm-1": 124, "symmetry": "B3u (∥ a)", "relative_intensity": 11, "raman_active": false, "kinetic_energy": "P 61%, Ho 36%"}, {"frequency_cm-1": 125, "symmetry": "B1u (∥ c)", "relative_intensity": 0, "raman_active": false, "kinetic_energy": "P 51%, Ho 48%"}, {"frequency_cm-1": 132, "symmetry": "Ag", "relative_intensity": null, "raman_active": true, "kinetic_energy": "Ho 99%"}, {"frequency_cm-1": 134, "symmetry": "Au", "relative_intensity": null, "raman_active": false, "kinetic_energy": "P 92%"}, {"frequency_cm-1": 134, "symmetry": "B2u (∥ b)", "relative_intensity": 0, "raman_active": false, "kinetic_energy": "P 94%"}, {"frequency_cm-1": 205, "symmetry": "B1u (∥ c)", "relative_intensity": 95, "raman_active": false, "kinetic_energy": "P 39%, S 34%, Ho 28%"}, {"frequency_cm-1": 219, "symmetry": "Ag", "relative_intensity": null, "raman_active": true, "kinetic_energy": "S 85%"}, {"frequency_cm-1": 220, "symmetry": "B3u (∥ a)", "relative_intensity": 69, "raman_active": false, "kinetic_energy": "S 87%"}, {"frequency_cm-1": 226, "symmetry": "Au", "relative_intensity": null, "raman_active": false, "kinetic_energy": "P 82%, S 16%"}, {"frequency_cm-1": 232, "symmetry": "B2u (∥ b)", "relative_intensity": 0, "raman_active": false, "kinetic_energy": "P 96%"}, {"frequency_cm-1": 235, "symmetry": "B1g", "relative_intensity": null, "raman_active": true, "kinetic_energy": "P 97%"}, {"frequency_cm-1": 236, "symmetry": "B3g", "relative_intensity": null, "raman_active": true, "kinetic_energy": "P 99%"}, {"frequency_cm-1": 238, "symmetry": "B2u (∥ b)", "relative_intensity": 100, "raman_active": false, "kinetic_energy": "S 83%, Ho 15%"}, {"frequency_cm-1": 239, "symmetry": "B1g", "relative_intensity": null, "raman_active": true, "kinetic_energy": "S 82%, Ho 16%"}, {"frequency_cm-1": 241, "symmetry": "B3u (∥ a)", "relative_intensity": 0, "raman_active": false, "kinetic_energy": "S 51%, P 36%"}, {"frequency_cm-1": 245, "symmetry": "Ag", "relative_intensity": null, "raman_active": true, "kinetic_energy": "S 78%, P 18%"}, {"frequency_cm-1": 246, "symmetry": "Ag", "relative_intensity": null, "raman_active": true, "kinetic_energy": "S 63%, P 35%"}, {"frequency_cm-1": 246, "symmetry": "B2g", "relative_intensity": null, "raman_active": true, "kinetic_energy": "S 95%"}, {"frequency_cm-1": 247, "symmetry": "B1u (∥ c)", "relative_intensity": 1, "raman_active": false, "kinetic_energy": "S 97%"}, {"frequency_cm-1": 249, "symmetry": "B3u (∥ a)", "relative_intensity": 1, "raman_active": false, "kinetic_energy": "S 74%, P 21%"}, {"frequency_cm-1": 252, "symmetry": "B3g", "relative_intensity": null, "raman_active": true, "kinetic_energy": "P 98%"}, {"frequency_cm-1": 252, "symmetry": "B1g", "relative_intensity": null, "raman_active": true, "kinetic_energy": "P 99%"}, {"frequency_cm-1": 255, "symmetry": "B2g", "relative_intensity": null, "raman_active": true, "kinetic_energy": "P 86%"}, {"frequency_cm-1": 258, "symmetry": "B3g", "relative_intensity": null, "raman_active": true, "kinetic_energy": "S 93%"}, {"frequency_cm-1": 261, "symmetry": "B3u (∥ a)", "relative_intensity": 27, "raman_active": false, "kinetic_energy": "S 92%"}, {"frequency_cm-1": 263, "symmetry": "Au", "relative_intensity": null, "raman_active": false, "kinetic_energy": "S 78%, P 17%"}, {"frequency_cm-1": 263, "symmetry": "B1u (∥ c)", "relative_intensity": 5, "raman_active": false, "kinetic_energy": "S 55%, P 45%"}, {"frequency_cm-1": 267, "symmetry": "Ag", "relative_intensity": null, "raman_active": true, "kinetic_energy": "S 99%"}, {"frequency_cm-1": 272, "symmetry": "Ag", "relative_intensity": null, "raman_active": true, "kinetic_energy": "S 52%, P 43%"}, {"frequency_cm-1": 272, "symmetry": "B1u (∥ c)", "relative_intensity": 0, "raman_active": false, "kinetic_energy": "S 93%"}, {"frequency_cm-1": 272, "symmetry": "B2g", "relative_intensity": null, "raman_active": true, "kinetic_energy": "S 93%"}, {"frequency_cm-1": 273, "symmetry": "B3u (∥ a)", "relative_intensity": 2, "raman_active": false, "kinetic_energy": "S 72%, P 26%"}, {"frequency_cm-1": 277, "symmetry": "B2g", "relative_intensity": null, "raman_active": true, "kinetic_energy": "S 82%"}, {"frequency_cm-1": 285, "symmetry": "Au", "relative_intensity": null, "raman_active": false, "kinetic_energy": "S 93%"}, {"frequency_cm-1": 285, "symmetry": "B3g", "relative_intensity": null, "raman_active": true, "kinetic_energy": "S 94%"}, {"frequency_cm-1": 305, "symmetry": "B1u (∥ c)", "relative_intensity": 0, "raman_active": false, "kinetic_energy": "S 97%"}, {"frequency_cm-1": 306, "symmetry": "B2g", "relative_intensity": null, "raman_active": true, "kinetic_energy": "S 93%"}, {"frequency_cm-1": 310, "symmetry": "B1g", "relative_intensity": null, "raman_active": true, "kinetic_energy": "S 98%"}, {"frequency_cm-1": 311, "symmetry": "B2u (∥ b)", "relative_intensity": 1, "raman_active": false, "kinetic_energy": "S 96%"}, {"frequency_cm-1": 362, "symmetry": "Ag", "relative_intensity": null, "raman_active": true, "kinetic_energy": "P 99%", "motion": "stretches P–P"}, {"frequency_cm-1": 362, "symmetry": "B2g", "relative_intensity": null, "raman_active": true, "kinetic_energy": "P 99%", "motion": "stretches P–P"}, {"frequency_cm-1": 394, "symmetry": "B2g", "relative_intensity": null, "raman_active": true, "kinetic_energy": "P 100%", "motion": "stretches P–P"}, {"frequency_cm-1": 394, "symmetry": "Ag", "relative_intensity": null, "raman_active": true, "kinetic_energy": "P 100%", "motion": "stretches P–P"}, {"frequency_cm-1": 394, "symmetry": "B1u (∥ c)", "relative_intensity": 0, "raman_active": false, "kinetic_energy": "P 100%", "motion": "stretches P–P"}, {"frequency_cm-1": 395, "symmetry": "B3u (∥ a)", "relative_intensity": 0, "raman_active": false, "kinetic_energy": "P 100%", "motion": "stretches P–P"}, {"frequency_cm-1": 414, "symmetry": "B1g", "relative_intensity": null, "raman_active": true, "kinetic_energy": "P 100%", "motion": "stretches P–P"}, {"frequency_cm-1": 414, "symmetry": "B3g", "relative_intensity": null, "raman_active": true, "kinetic_energy": "P 100%", "motion": "stretches P–P"}]}, "ground_state": {"method": "r²SCAN", "program": "our DFT code", "energy_above_hull_meV_per_atom": 0, "magnetic_order_without_4f_moments": "none"}, "notes_on_the_results": {"notes": ["The second strongest line, at 205 cm⁻¹, is 95% as strong as the strongest, so a small error could make them change places.", "The Born charges, as means over directions and each element's atoms, are 3.63 for Ho, −1.08 for P and −2.55 for S. A line's dipole needn't follow from the mean Born charges, since their principal values run from −1.48 to −0.42 for P.", "The remaining notes are on the crystal's structure and ground state.", "In r²SCAN, a gap as narrow as this crystal's is often half the real one, or less."]}, "run_times": {"this_property": ["Our DFT code, r²SCAN DFPT Γ-point phonons, permittivity and Born charges with their ground state (24 atoms, 100 k-points, 1,536-point k-mesh for the field's response in a reduced basis): 58 min on 16 vCPUs (Intel Xeon)."]}}